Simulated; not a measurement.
{"formula": "LaRhIr2Ga4", "space_group": "R-3m", "property": "electric field gradients and quadrupole couplings", "method": {"name": "r²SCAN", "program": "our DFT code", "known_error": "In our tests on 74 crystals, 83 quadrupole couplings of various elements lay typically 10% from the measured ones, and within 25% four times in five, though small ones can be far off."}, "notes": ["The gradients are for atoms at rest. Vzz is the tensor's principal value of largest size. A coupling is the size of eQVzz/h, for the isotope's tabulated quadrupole moment Q (Stone, IAEA, INDC(NDS)-0833, 2021). A site's number counts its element's sites in the structure's order. The gradients are calculated with harder PAW data than usual, which can change the gradients at elements other than Ir by about a tenth.", "Spin–orbit coupling is left out, which can move the gradients at and beside Ir. In our tests it moved some heavy elements' by next to nothing, and Bi's in Bi₂Se₃ by over half.", "The gradient at Ir is less sure than the known error says. In our repeats of gradients over 0.3 × 10²¹ V/m² that passed our other checks, our DFT code's and VASP's sizes differed by over a quarter at 17 of 48 sites of Ni and 12 of 44 of Ir, against 4% of all others."], "caution": "Some of these results are doubtful; see the notes after them.", "values": {"sites": {"La": {"Vzz_1e21_V_per_m2": 1.45, "asymmetry": 0.0, "isotope": "139La", "quadrupole_coupling_size_MHz": 7.24, "highest_NQR_line_MHz": 1.55}, "Rh": {"Vzz_1e21_V_per_m2": -1.68, "asymmetry": 0.0}, "Ga1": {"Vzz_1e21_V_per_m2": 4.02, "asymmetry": 0.0, "isotope": "69Ga", "quadrupole_coupling_size_MHz": 16.6, "highest_NQR_line_MHz": 8.31}, "Ga2": {"Vzz_1e21_V_per_m2": 0.42, "asymmetry": 0.0, "isotope": "69Ga", "quadrupole_coupling_size_MHz": 1.75, "highest_NQR_line_MHz": 0.873}}}, "structure": {"cell": {"a": 4.235, "c": 26.77}, "sites": [["La", "3a", 0, 0, 0], ["Rh", "3b", 0, 0, 0.5], ["Ir", "6c", 0, 0, 0.2315], ["Ga", "6c", 0, 0, 0.1324], ["Ga", "6c", 0, 0, 0.4051]], "relaxed_in": "r²SCAN", "starting_structure": "a calculated one from the Alexandria database"}, "ground_state": {"method": "r²SCAN", "program": "our DFT code", "energy_above_hull_meV_per_atom": 69, "magnetic_order": "none"}, "notes_on_the_results": {"notes": ["At Ir, a coarser mesh of k-points changes the gradient by 11%.", "By Löwdin's projections, Ir's d orbitals hold 8.12 electrons, and dxy + dx²−y² − (dxz + dyz)/2 − dz² is −0.03, with z along the axis of Vzz. These counts move charge from anions to cations, so they compare only between sites with like neighbours, and to about 0.03 electron. A positive imbalance makes Vzz more positive, but uneven p orbitals, which aren't counted, often outweigh it.", "At La, Rh, Ga1 and Ga2, a coarser mesh of k-points may change the gradient by up to a quarter, or by 0.04 × 10²¹ V/m² where it is small."]}, "run_times": {"this_property": ["Our DFT code, r²SCAN single point with electric field gradients (8 atoms, 3,267 k-points, 800 eV cutoff): 66 s on 16 vCPUs (AMD EPYC).", "Our DFT code, r²SCAN single point with electric field gradients (8 atoms, 1,350 k-points, 800 eV cutoff): 1.8 min on 4 vCPUs (AMD EPYC).", "Our DFT code, r²SCAN single point (8 atoms, 722 k-points): 35 s on 4 vCPUs (Intel Xeon).", "Together these used 27 vCPU-minutes."]}}